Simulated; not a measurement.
{"formula": "Cu2MnIn", "space_group": "Fm-3m", "property": "surface energy and work function", "of": {"face": "(1 1 1)", "termination": "half a plane of In, with Cu at 0.89 Å beneath it as cut"}, "method": {"name": "r²SCAN on a slab", "program": "dft", "known_error": "In our r²SCAN tests on four faces of Fe and Ni, work functions were 0.25 to 1.0 eV too low, and Fe's mean surface energy matched measurement; other magnets' are untested."}, "notes": ["The slab was started in the crystal's magnetic order, and no other was tried at the face.", "The surface stress is rough: in our test on one face of a metal, it went from 0.8 to 1.9 N/m with the mesh and the thickness.", "The moments are sizes, for each element's outermost atoms, however deep those lie. Each is within a sphere whose radius is about 0.4 of its atom's shortest bond, so a change in that bond at the face changes the value by that alone.", "The cut leaves half of one plane on each side, and a face that ends in a whole plane can have very different values.", "The cut breaks 24.3 Cu–In (2.67 Å), 18.2 Cu–Cu (3.09 Å), 18.2 Mn–In (3.09 Å) and 12.1 Cu–Mn (2.67 Å) bonds per nm², for the two new faces together.", "The slab is bare and stoichiometric. A learned potential (PET-OMat) chose its cut and starting positions, from which r²SCAN relaxed it. A reconstruction may have been missed, and no other thickness was tried.", "The remaining notes are on the crystal's structure and ground state.", "r²SCAN can give a metal moments that are too large, or that the real one lacks, and can choose the wrong order."], "structure": {"cell": {"a": 6.171}, "sites": [["Cu", "8c", 0.25, 0.25, 0.25], ["Mn", "4a", 0, 0, 0], ["In", "4b", 0.5, 0.5, 0.5]], "relaxed_in": "r²SCAN", "starting_structure": "a measured one from the Crystallography Open Database", "slab": {"atoms": 24, "thickness_A": 10.7, "surface_cell": {"a": 4.36, "b": 7.56, "gamma": 90.0}}}, "values": {"surface_energy_J_per_m2": 1.46, "work_function_eV": 4.51, "tensile_surface_stress_averaged_over_directions_N_per_m": 2.4, "outer_atoms_move_out_from_slab_middle_A": {"In": -0.12}, "moment_within_spheres_of_topmost_atoms_μB": {"Mn": 3.98}, "their_moment_within_spheres_in_the_crystal_μB": {"Mn": 3.98}}, "ground_state": {"method": "r²SCAN", "program": "dft", "energy_above_hull_meV_per_atom": 25, "magnetic_order": "ferromagnetic"}, "notes_on_the_results": {"notes": ["Another cut of this face gives 1.47 J/m², as the mean of its two sides.", "Another cut of this face gives 1.49 J/m²."]}, "run_times": {"this_property": ["The learned potential PET-OMat, first guess at the structure, which DFT may not use (4 atoms): 13 s on 4 vCPUs (AMD EPYC).", "The learned potential PET-OMat, screening and relaxations of candidate slabs, 3 runs (at most 96 atoms): from 38 s (1 face) to 2.8 min (8 faces) on 16 vCPUs (AMD EPYC), summing to 4.1 min.", "r²SCAN relaxation in a fixed cell, 6 runs (spin-polarised, cell with vacuum): from 22 s (12 atoms, 81 k-points, 4 steps) to 88 s (32 atoms, 45 k-points, 5 steps) on 16 vCPUs (AMD EPYC), summing to 5.2 min.", "r²SCAN single point, 8 runs (spin-polarised): from 19 s (12 atoms, 169 k-points, cell with vacuum) to 1.9 min (32 atoms, 91 k-points, cell with vacuum) on 16 vCPUs (AMD EPYC), summing to 8.6 min.", "r²SCAN single point, 3 runs (4 atoms, spin-polarised): from 67 s (3,211 k-points) to 2.1 min (3,510 k-points) on 4 vCPUs (AMD EPYC), summing to 4.6 min.", "Together these used 5.1 vCPU-hours.", "These runs were for 6 cuts of its faces together."]}}